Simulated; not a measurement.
{"formula": "CeB6", "space_group": "Pm-3m", "property": "relaxed structure and ground state", "method": {"name": "PBEsol", "program": "dft", "in_general": "The crystal is relaxed with density functional theory in a plane-wave PAW code, using PBEsol, a GGA functional, with spin. DFT starts from a learned potential's guess (PET-MAD or PET-OMat) where that lies near the starting structure, and from the starting structure too where the guess goes far. A few collinear magnetic orders are tried wherever a moment survives, and the relaxation keeps the starting symmetry unless such an order lowers it. All this is at 0 K, for perfectly ordered crystals, without zero-point energy, spin–orbit coupling, a Hubbard U or long-range dispersion forces."}, "notes": ["Ce's 4f electrons are in the valence. Functionals often place such levels poorly, and we haven't tested PBEsol on them."], "caution": "Some of these results are doubtful; see the notes after them.", "values": {"volume_Å3_per_atom": 9.77, "density_g_per_cm3": 4.98, "formation_energy_eV_per_atom": -0.497, "band_gap_eV": 0.0, "magnetic_order": "ferromagnetic", "net_spin_moment_μB_per_formula_unit": 0.64, "largest_atomic_spin_moment_μB": 0.56}, "structure": {"cell": {"a": 4.09}, "sites": [["Ce", "1a", 0, 0, 0], ["B", "6f", 0.1984, 0.5, 0.5]], "relaxed_in": "PBEsol", "starting_structure": "a measured one from the Crystallography Open Database", "before_relaxation": {"space_group": "Pm-3m", "cell": {"a": 4.141}, "sites": [["Ce", "1a", 0, 0, 0], ["B", "6f", 0.2011, 0.5, 0.5]]}}, "measured": ["Measured at 298 K: a = 4.141 Å (Tanaka and Ōnuki, Acta Crystallographica B, 2002; COD 2103136). The relaxed volume is 3.6% smaller. In the measured cell, the relaxed fractional coordinates put every atom within 0.02 Å of its measured place."], "notes_on_the_results": {"notes": ["Relaxed CeB₆: space group Pm-3m, 7 atoms in the primitive cell, 9.77 Å³ per atom, 4.98 g/cm³", "Neighbours: Ce has 24 B at 3.00 Å. B has 5 B (1 at 1.62 and 4 at 1.74 Å) and 4 Ce at 3.00 Å.", "Formation energy: −0.497 eV per atom, from fcc Ce (space group Fm-3m) and α-rhombohedral B (space group R-3m).", "Magnetism: undecided, since the lowest states are too close to rank with confidence. One has opposed spins and no net moment, and the results here are for another, which is ferromagnetic, with a net moment of 0.64 μB per formula unit (μ₀M = 0.109 T). The moments within atomic spheres, whose radii are about 0.4 of each atom's shortest bond and so grow with it, are Ce 0.56 μB.", "This is the lowest state found from six collinear starts. On the structure relaxed from parallel spins, rougher runs with fewer k-points give the states these energies in meV per Ce, by the share of Ce–Ce pairs that are opposed: parallel, 0; 1/3 at 4.09 Å, +4.4; all at 4.09 Å, +5.5; 5/6 at 4.09 Å (0.4 μB on Ce), +8.3. With the full k-points, and relaxed only where that promised a gain, the best other state lies 3.2 meV per Ce higher. The list leaves out further states, from +11.0 up.", "Band gap (PBEsol): none, so it is a metal. The density of states at the Fermi level, averaged over about 0.1 eV, is 0.79 per eV per atom. Its spin polarisation is 68%, in favour of the majority spin."]}, "run_times": {"this_calculation": ["PBEsol single point, 10 runs: from 3 s (7 atoms, 500 k-points, light settings) to 24 s (14 atoms, 216 k-points, spin-polarised, light settings) on 4 vCPUs (Intel Xeon), summing to 2.0 min.", "PBEsol single point, 2 runs (spin-polarised): 13 s (28 atoms, 256 k-points, light settings) and 13 s (14 atoms, 864 k-points) on 16 vCPUs.", "PBEsol relaxation, 2 runs (7 atoms, 9×9×9 k-mesh, spin-polarised, 4 steps): 26 to 29 s each on 4 vCPUs (Intel Xeon).", "PBEsol single point with band energies (7 atoms, 12×12×12 k-mesh, bands at 140 k-points, spin-polarised): 19 s on 4 vCPUs (Intel Xeon).", "Together these used 20 vCPU-minutes."]}}